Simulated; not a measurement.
{"formula": "La2ScRhO6", "space_group": "P2_1/c", "property": "surface energy and band edges", "of": {"face": "(1 0 -1)", "termination": "2 O, with O at 0.66 Å beneath it as cut"}, "method": {"name": "r²SCAN on a slab, with HSE06 for the band edges that are marked so", "program": "dft", "known_error": "In our tests on ten faces, ionisation energies were on average 0.4 eV off in HSE06 and 0.8 in r²SCAN, and up to 1.1 and 1.7 too low (MgO), and seven faces' affinities 0.3 and 0.4 eV off on average, and up to 0.9 and 1.2; the surface energy is untested."}, "notes": ["The band edges are the crystal's own, and leave out the face's states in the gap.", "The cut breaks 13.1 La–O (2.41 to 2.68 Å), 4.4 Rh–O (2.05 Å) and 4.4 Sc–O (2.08 Å) bonds per nm², for the two new faces together.", "The slab is bare and stoichiometric. A learned potential (PET-OMat) chose its cut and starting positions, from which r²SCAN relaxed it, with its middle held. A reconstruction may have been missed.", "The remaining notes are on the crystal's structure and ground state.", "In our tests on compounds of Rh, Ir, Pd, Pt or Au with oxygen or a halogen, the gap in r²SCAN was typically 30 to 50% narrower than HSE06's, which may itself be too wide."], "values": {"surface_energy_J_per_m2": 1.5, "ionisation_energy_eV": 4.51, "electron_affinity_eV": 2.4, "ionisation_energy_hse06_eV": 5.35, "electron_affinity_hse06_eV": 1.75, "gap_at_face_eV": 1.04, "empty_surface_states_below_conduction_bottom_eV": 1.07, "tensile_surface_stress_averaged_over_directions_N_per_m": 0.8, "outer_atoms_move_out_from_slab_middle_A": {"O": -0.27}}, "structure": {"cell": {"a": 5.618, "b": 5.716, "c": 9.741, "beta": 124.95}, "sites": [["La", "4e", 0.2611, 0.0455, 0.7507], ["Sc", "2a", 0, 0, 0], ["Rh", "2d", 0.5, 0, 0.5], ["O", "4e", 0.1636, 0.0239, 0.2518], ["O", "4e", 0.255, 0.7062, 0.0472], ["O", "4e", 0.3422, 0.2083, 0.0461]], "relaxed_in": "r²SCAN", "starting_structure": "a guess, made by putting other elements into another crystal's structure, and relaxing or resizing it with learned potentials", "slab": {"atoms": 60, "thickness_A": 16.9, "surface_cell": {"a": 5.72, "b": 7.98, "gamma": 90.0}}}, "ground_state": {"method": "r²SCAN", "program": "dft", "energy_above_hull_meV_per_atom": 0, "magnetic_order": "none"}, "run_times": {"this_property": ["The learned potential PET-OMat, first guess at the structure, which DFT may not use (20 atoms): 12 s on 4 vCPUs (AMD EPYC).", "The learned potential PET-OMat, screening and relaxations of candidate slabs, 4 runs (at most 128 atoms): from 64 s (1 face) to 5.7 min (14 faces) on 16 vCPUs, summing to 10 min.", "r²SCAN relaxation in a fixed cell, 6 runs (cell with vacuum): from 22 s (40 atoms, 9 k-points, 6 steps) to 55 s (60 atoms, 16 k-points, 5 steps) on 16 vCPUs (AMD EPYC), summing to 3.3 min.", "r²SCAN single point, 14 runs: from 10 s (20 atoms, 5×5×5 k-mesh) to 11 min (120 atoms, 50 k-points, cell with vacuum) on 16 vCPUs (AMD EPYC), summing to 23 min.", "r²SCAN single point, 6 runs: from 14 s (20 atoms, 4×4×4 k-mesh) to 44 s (40 atoms, 6 k-points, cell with vacuum) on 4 vCPUs (AMD EPYC), summing to 2.9 min.", "r²SCAN single point with band energies, 3 runs (60 atoms, cell with vacuum): from 71 s (12 k-points, bands at 22 k-points) to 89 s (12 k-points, bands at 29 k-points) on 16 vCPUs (AMD EPYC), summing to 3.9 min.", "r²SCAN single point with band energies, 2 runs (20 atoms, 36 k-points, bands at 1 k-point): 9 s each on 4 vCPUs (AMD EPYC).", "HSE06 single point with band energies (20 atoms, 36 k-points, bands at 4 k-points): 22 s on 16 vCPUs (AMD EPYC).", "HSE06 single point, 3 runs (40 atoms, cell with vacuum): from 58 s to 80 s (both of those: 6 k-points) on 16 vCPUs (AMD EPYC), summing to 3.3 min.", "Together these used 12 vCPU-hours.", "These runs were for 5 cuts of its faces together."]}}